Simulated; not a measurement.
{"formula": "Ce2Fe17N3", "space_group": "R-3m", "property": "Bader charges", "method": {"name": "r²SCAN, with Bader's analysis of the density", "program": "our DFT code", "known_error": "In our tests on over 100 crystals, our DFT code's and VASP's mean charges of an element differed by 0.01 e in the median, and by about 0.3 e at most, in perchlorates, where our DFT code's match a calculation with all the electrons."}, "notes": ["Sites are numbered by element in the order of the structure's list, and are given only where an element's atoms differ by 0.05 e or more.", "A Bader charge is not an oxidation state: in a salt it's usually smaller, and in an alloy it also counts how the atoms share the space.", "Our own script averages the atoms' charges, and gives any maximum of the density on a bond between two like atoms of a non-metal or metalloid to those atoms.", "Electrons between the atoms, as in an electride, count as an atom's unless the density has a maximum there.", "The remaining notes are on the crystal's structure and ground state.", "r²SCAN leaves the 4f electron of trivalent Ce at the Fermi level, which can make an insulator a metal. A partly filled 4f shell has several states in r²SCAN, and a calculation can end in one that is up to 0.1 eV per atom above the lowest.", "r²SCAN can give a metal moments that are too large, or that the real one lacks, and can choose the wrong order.", "r²SCAN puts the magnetic metals Cr, Fe and Co too low in energy beside many of their compounds, so this crystal's energy above the hull may be too high."], "structure": {"cell": {"a": 8.753, "c": 12.635}, "sites": [["Ce", "6c", 0, 0, 0.3427], ["Fe", "6c", 0, 0, 0.0954], ["Fe", "9d", 0.5, 0, 0.5], ["Fe", "18f", 0.2814, 0, 0], ["Fe", "18h", 0.1619, 0.8381, 0.18], ["N", "9e", 0.5, 0, 0]], "relaxed_in": "r²SCAN", "starting_structure": "a calculated one from the Materials Project"}, "values": {"mean_charges_e": {"Ce": 1.61, "Fe": 0.08, "N": -1.5}, "charges_of_unlike_sites_e": {"Fe1": 0.09, "Fe2": -0.13, "Fe3": 0.14, "Fe4": 0.11}, "mean_basin_volumes_Å3": {"Ce": 18.4, "Fe": 12.5, "N": 9.8}}, "ground_state": {"method": "r²SCAN", "program": "our DFT code", "energy_above_hull_meV_per_atom": 105, "magnetic_order": "ferrimagnetic"}, "run_times": {"this_property": ["Our DFT code, r²SCAN single point with Bader charges (22 atoms, 400 k-points, spin-polarised): 2.4 min on 16 vCPUs (Intel Xeon)."]}}